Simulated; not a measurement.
{"formula": "TeSe", "space_group": "Cmcm", "property": "electric field gradients and quadrupole couplings", "method": {"name": "r²SCAN+rVV10", "program": "dft", "known_error": "In our tests on 74 crystals, 83 quadrupole couplings of various elements lay typically 10% from the measured ones, and within 25% four times in five, though small ones can be far off."}, "notes": ["The gradients are for atoms at rest. Vzz is the tensor's principal value of largest size.", "Spin–orbit coupling is left out, which can move the gradients at and beside Te. In our tests it moved some heavy elements' by next to nothing, and Bi's in Bi₂Se₃ by over half."], "caution": "Some of these results are doubtful; see the notes after them.", "structure": {"cell": {"a": 5.816, "b": 8.295, "c": 4.446}, "sites": [["Te", "4c", 0, 0.1275, 0.25], ["Se", "4c", 0, 0.6289, 0.25]], "relaxed_in": "r²SCAN+rVV10", "starting_structure": "a calculated one from the Alexandria database"}, "values": {"sites": {"Te": {"Vzz_1e21_V_per_m2": -5.9, "asymmetry": 0.86}, "Se": {"Vzz_1e21_V_per_m2": 13.9, "asymmetry": 0.64, "Vzz_axis": "along a (towards a neighbouring Te)"}}}, "ground_state": {"method": "r²SCAN+rVV10", "program": "dft", "energy_above_hull_meV_per_atom": 125, "magnetic_order": "none"}, "notes_on_the_results": {"notes": ["By Löwdin's projections, Se's p orbital along the axis of Vzz holds 1.31 electrons, and the two across it 1.47 each on average. These counts move charge from anions to cations, so they compare only between sites with like neighbours, and to about 0.03 electron. In our tests an imbalance of under 0.2 electron followed the gradient poorly.", "At Te, a coarser mesh of k-points may change the gradient by up to a quarter, or by 0.04 × 10²¹ V/m² where it is small.", "Where the asymmetry is near 1, Vzz's sign and axis say little.", "The remaining notes are on the crystal's structure and ground state.", "Another structure of this formula, one from the Materials Project in space group P1, whose strongest bonds, judged by their lengths, form chains, lies 123 meV per atom below the crystal."]}, "run_times": {"this_property": ["r²SCAN+rVV10 single point with electric field gradients, 2 runs (4 atoms): 22 s (3,528 k-points) and 23 s (9,386 k-points) on 16 vCPUs.", "r²SCAN+rVV10 single point (4 atoms, 1,920 k-points): 11 s on 16 vCPUs (AMD EPYC).", "Together these used 15 vCPU-minutes."]}}